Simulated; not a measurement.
{"subject": "A step of wet etching: the Si–H bond of Si(SiH₃)₃–H, attacked in water by OH⁻, with 6 further water molecules", "context": "The cluster is a free molecule that stands for one site of silicon, with no lattice to hold it. The etchant is met in TMAH, KOH and ammonia baths. Clusters and etchants are crossed systematically, so this needn't be a workable etch, and one step's rate isn't a film's etch rate.", "cluster_smiles": "[SiH3][Si:1]([SiH3])([SiH3])[H:2]", "etchant_smiles": "[OH-:3]", "numbered_atoms": "1 is the centre, 2 leaves it, and 3 or an atom like it attacks. Protons on N, O, S and halogens are free to move, so the names are of the starting forms.", "total_charge": -1, "method": {"search": "A learned potential (OrbMol-v2), with a correction for the solvent that we fitted to DFT, searched at random for the complexes, intermediates and saddles, with protons passing directly or by way of the other molecules. It kept only paths on which the named etchant breaks the named bond, though a water may bind the centre too, and which leave the cluster's other bonds whole. So an attack by another of the molecules, on another bond or on a capping group may be faster. Most of that search ran on a quicker network that we taught to copy the potential, which then refined the lowest. All structures are closed shells, so no path by way of radicals, or of the solid's own electrons and holes, was searched.", "structures_and_vibrations": "B3LYP-D4 in PySCF, in a C-PCM continuum of water with SMD's radii (but at least 2 Å for metals), then converged the lowest candidates, followed each saddle downhill to both its ends by relaxations in short steps, and gave the vibrations, by differences of its forces. Its basis is def2-SVP on H to F, and def2-TZVP on heavier atoms without the main groups' f functions, with diffuse functions on N, chalcogens and halogens. Every structure, vibration and energy here is from DFT or beyond. ", "energies": "Final energies are single points by PySCF, in the def2-TZVPD basis with density fitting, in SMD's continuum of water at 25 °C, with SMD18's radii for Br and I and at least 2 Å for each metal. Elements past Kr have def2's scalar-relativistic core potentials, and there is no other relativity, no spin–orbit coupling and no counterpoise correction. The second continuum is C-PCM, with 1.2 times the van der Waals radii (1.32 Å for H, and at least 2.4 Å for metals) and no surface tensions. The values in a vacuum are on the same structures. There most ions with two or more negative charges don't bind their last electrons, which only the basis holds in. CCSD(T) is a composite estimate of its basis limit in a vacuum, with ωB97M-V's solvation energy added: Hartree–Fock in quadruple zeta, MP2's correlation extrapolated from triple and quadruple zeta (both by PySCF), and Psi4's DLPNO-CCSD(T) less its local MP2 in triple zeta, with its normal cut-offs, but for a tight one on pairs and looser ones on triples. The bases are jun-cc-pV(n+d)Z for H, B to F and Al to Cl, cc-pwCVnZ for the d block, and aug-cc-pwCVnZ less its highest diffuse shell for the heavier p block, with core potentials from Cu on. The d block's outer cores and the heavier p block's d shells are correlated, and other cores are frozen. On 14 small reactions of ours, the local approximation was 0.014 eV (0.6% of their mean size) from canonical CCSD(T) on average, and at most 0.04 eV (3%), and bound every complex a little too weakly.", "charges_and_bond_orders": "Charges, Wiberg's bond orders (both in intrinsic atomic orbitals) and frontier levels are ωB97M-V's in SMD. Atoms are numbered by their lines in that point's own structure, and angles are in degrees.", "free_energies": "A free energy adds to each method's energy the zero-point and thermal terms of a rigid rotor and harmonic oscillator, with Grimme's free-rotor entropy for soft modes, at 1 mol/L. Each state is the lowest arrangement that was found for it, with no symmetry number or entropy of conformers, so values are for one bond. Changes of conformer and of hydrogen bonds, the moves of protons away from an intermediate's centre or within the reactants' and products' complexes, and a metal's uptake of water are all taken to be fast.", "barriers_and_rates": "The barrier is the largest rise in free energy along the path, from the separate reactants, their complex, or any intermediate that is reached before that rise's top. B3LYP-D4, with estimated thermal terms, judges which minima off the path are so reached. But where such a minimum seemed deep enough to raise the barrier, and its way in lay within about 30 kJ/mol of that top, ωB97M-V at 25 °C settles it for all methods. Every method's barrier is along the path that is lowest by ωB97M-V, which needn't be its own lowest. Rates are Eyring's, with no tunnelling or recrossing. The continuum is that of pure water at 25 °C at every temperature, which is a rough stand-in for a hot or concentrated bath, and its own entropy is counted in the energy. Bringing molecules together costs a gas's entropy here, so a barrier from the separate reactants probably grows too fast with temperature, by roughly 15 kJ/mol in 100 K, and these rates give no reliable activation energy."}, "known_errors": "These calculations missed their check against measurements, in every method. On 31 measured rates of molecules in water, ωB97M-V's barriers are 13 kJ/mol (17%) off on average, which is over a hundredfold in rate. It orders 49 of 53 clearly different pairs of molecules' rates rightly, but its differences are about as far off as the measured ones are large. Against 19 etch rates of Si, Ge and their compounds, each taken as one site's barrier, it's 27 kJ/mol (30%) off, and orders only 16 of 21 clear pairs rightly, so it doesn't predict selectivities. Its 22 activation energies are 30 kJ/mol (51%) too low on average. No molecule tested an oxidation, fluoride's attack on Si, or any bond of Si or Ge but Si–O, and nothing tested HfO₂, ZrO₂, a low-k film or any III–V compound but AlN. For Si–Si and Si–H bonds, ωB97M-V's barriers are 4 kJ/mol (5%) off on average against five etch rates of silicon, in baths with no oxidant. Water's own path also runs in such a bath, so a barrier above water's doesn't mean that this etchant slows the step. In our own tests, three new searches in place of the one, with an earlier and less thorough way of following them up, moved 102 barriers by 4 kJ/mol (6%) on average, 13 of them by over 10, and by at most 26. Converging and vibrating the structures again in a triple-zeta basis on every atom moved 21 smaller cases' barriers by 1.2 kJ/mol (1.4%) on average, and by at most 4. The forces leave out the grid's response. Adding it, on a finer grid, moved 34 structures' free energies by 0.3 kJ/mol on average (0.4% of a typical barrier), and by at most 3.", "separate_reactants": {"about": "The zero of every level is the cluster alone at 1 mol/L, and the etchant together with its waters at 1 mol/L, each in the continuum. The etchant's waters are arranged as in a further search, for forms with fewer hydrogen bonds, whose softer vibrations lower the free energy. ", "cluster": {"centre": "Si2", "centre's_charge": -0.0, "centre's_neighbours": [{"atoms": "Si2–H8", "group": "H, which leaves", "length_ang": 1.491, "bond_order": 0.96, "charge": -0.09}, {"atoms": "Si2–Si1", "group": "SiH₃", "length_ang": 2.346, "bond_order": 1.0, "charge": 0.41, "angle_from_the_leaving_atom": 109}, {"atoms": "Si2–Si3", "group": "SiH₃", "length_ang": 2.346, "bond_order": 1.0, "charge": 0.41, "angle_from_the_leaving_atom": 109}, {"atoms": "Si2–Si4", "group": "SiH₃", "length_ang": 2.346, "bond_order": 1.0, "charge": 0.41, "angle_from_the_leaving_atom": 109}], "highest_filled_eV": -9.767, "lowest_empty_eV": 1.078}, "etchant_with_its_waters": {"molecules": "OH⁻ + 6 H₂O", "highest_filled_eV": -10.06}}, "mechanism": "associative: the centre takes a new group, and the bond breaks afterwards", "lowest_path_found": [{"point": "the reactants' complex", "molecules": "Si₄H₁₀ + OH⁻ + 6 H₂O", "free_energy_at_25_C_kJ_per_mol": {"ωB97M-V": 33.6, "PBE0-D3(BJ)": 33.3, "r²SCAN-D4": 31.6, "LC-ωPBE-D3(BJ)": 34.9, "ωB97M-V in C-PCM": 34.0}, "energy_without_thermal_terms_by_ωB97M-V_kJ_per_mol": -29.1, "centre": "Si2", "centre's_charge": 0.0, "centre's_neighbours": [{"atoms": "Si2–H5", "group": "H, which leaves", "length_ang": 1.481, "bond_order": 0.96, "charge": -0.09}, {"atoms": "Si2–Si1", "group": "SiH₃", "length_ang": 2.346, "bond_order": 1.0, "charge": 0.4, "angle_from_the_leaving_atom": 109}, {"atoms": "Si2–Si3", "group": "SiH₃", "length_ang": 2.345, "bond_order": 1.0, "charge": 0.41, "angle_from_the_leaving_atom": 110}, {"atoms": "Si2–Si4", "group": "SiH₃", "length_ang": 2.344, "bond_order": 1.0, "charge": 0.41, "angle_from_the_leaving_atom": 109}]}, {"point": "saddle 1", "what": "Between the two ends of its descents, Si2–O9 forms.", "unstable_mode_per_cm": "112i", "that_mode_mostly_changes": ["Si2–O9"], "free_energy_at_25_C_kJ_per_mol": {"ωB97M-V": 58.5, "PBE0-D3(BJ)": 61.7, "r²SCAN-D4": 60.4, "LC-ωPBE-D3(BJ)": 64.9, "ωB97M-V in C-PCM": 55.6}, "energy_without_thermal_terms_by_ωB97M-V_kJ_per_mol": -18.7, "centre": "Si2", "centre's_charge": 0.11, "centre's_neighbours": [{"atoms": "Si2–H5", "group": "H, which leaves", "length_ang": 1.544, "bond_order": 0.82, "charge": -0.22}, {"atoms": "Si2–Si1", "group": "SiH₃", "length_ang": 2.335, "bond_order": 0.99, "charge": 0.41, "angle_from_the_leaving_atom": 99}, {"atoms": "Si2–Si3", "group": "SiH₃", "length_ang": 2.337, "bond_order": 0.99, "charge": 0.4, "angle_from_the_leaving_atom": 94}, {"atoms": "Si2–Si4", "group": "SiH₃", "length_ang": 2.337, "bond_order": 0.99, "charge": 0.4, "angle_from_the_leaving_atom": 95}, {"atoms": "Si2–O9", "group": "OH", "length_ang": 2.32, "bond_order": 0.16, "charge": -0.91, "hydrogen_bonds_accepted": 2, "angle_from_the_leaving_atom": 178}]}, {"point": "intermediate 1", "what": "an adduct", "molecules": "Si₄H₁₁O⁻ + 6 H₂O", "free_energy_at_25_C_kJ_per_mol": {"ωB97M-V": 42.2, "PBE0-D3(BJ)": 46.2, "r²SCAN-D4": 47.8, "ωB97M-V in C-PCM": 37.2}, "energy_without_thermal_terms_by_ωB97M-V_kJ_per_mol": -31.6, "centre": "Si2", "centre's_charge": 0.49, "centre's_neighbours": [{"atoms": "Si2–H5", "group": "H, which leaves", "length_ang": 1.491, "bond_order": 0.89, "charge": -0.16}, {"atoms": "Si2–Si1", "group": "SiH₃", "length_ang": 2.329, "bond_order": 0.98, "charge": 0.34, "angle_from_the_leaving_atom": 120}, {"atoms": "Si2–Si3", "group": "SiH₃", "length_ang": 2.807, "bond_order": 0.49, "charge": -0.02, "angle_from_the_leaving_atom": 79}, {"atoms": "Si2–Si4", "group": "SiH₃", "length_ang": 2.333, "bond_order": 0.97, "charge": 0.33, "angle_from_the_leaving_atom": 118}, {"atoms": "Si2–O6", "group": "OH", "length_ang": 1.771, "bond_order": 0.49, "charge": -0.89, "hydrogen_bonds_accepted": 2, "angle_from_the_leaving_atom": 98}]}, {"point": "saddle 2", "what": "Between the two ends of its descents, Si2–H5 breaks and H30 moves from O10 to H5.", "unstable_mode_per_cm": "925i", "that_mode_mostly_changes": ["H5–H30", "O10–H30"], "free_energy_at_25_C_kJ_per_mol": {"ωB97M-V": 85.8, "PBE0-D3(BJ)": 83.0, "r²SCAN-D4": 76.7, "LC-ωPBE-D3(BJ)": 95.8, "ωB97M-V in C-PCM": 79.1}, "energy_without_thermal_terms_by_ωB97M-V_kJ_per_mol": 26.4, "centre": "Si2", "centre's_charge": 0.52, "centre's_neighbours": [{"atoms": "Si2–H5", "group": "H, which leaves", "length_ang": 2.392, "bond_order": 0.09, "charge": -0.41}, {"atoms": "Si2–Si1", "group": "SiH₃", "length_ang": 2.342, "bond_order": 0.95, "charge": 0.35, "angle_from_the_leaving_atom": 69}, {"atoms": "Si2–Si3", "group": "SiH₃", "length_ang": 2.342, "bond_order": 0.96, "charge": 0.36, "angle_from_the_leaving_atom": 70}, {"atoms": "Si2–Si4", "group": "SiH₃", "length_ang": 2.368, "bond_order": 0.9, "charge": 0.32, "angle_from_the_leaving_atom": 175}, {"atoms": "Si2–O7", "group": "OH", "length_ang": 1.678, "bond_order": 0.73, "charge": -0.88, "hydrogen_bonds_accepted": 1, "angle_from_the_leaving_atom": 85}], "other_changing_bonds": [{"atoms": "H5–H30", "length_ang": 1.112, "bond_order": 0.4}, {"atoms": "O10–H30", "length_ang": 1.15, "bond_order": 0.48}]}, {"point": "the products' complex", "molecules": "Si₄H₉O⁻ + H₂ + 6 H₂O", "free_energy_at_25_C_kJ_per_mol": {"ωB97M-V": -45.1, "PBE0-D3(BJ)": -40.7, "r²SCAN-D4": -51.2, "LC-ωPBE-D3(BJ)": -38.1, "ωB97M-V in C-PCM": -49.7}, "energy_without_thermal_terms_by_ωB97M-V_kJ_per_mol": -91.2, "centre": "Si2", "centre's_charge": 0.56, "centre's_neighbours": [{"atoms": "Si2–H5", "group": "H₂, which leaves", "length_ang": 4.451, "bond_order": 0, "charge": 0.01}, {"atoms": "Si2–Si1", "group": "SiH₃", "length_ang": 2.362, "bond_order": 0.93, "charge": 0.32}, {"atoms": "Si2–Si3", "group": "SiH₃", "length_ang": 2.361, "bond_order": 0.93, "charge": 0.32}, {"atoms": "Si2–Si4", "group": "SiH₃", "length_ang": 2.358, "bond_order": 0.94, "charge": 0.33}, {"atoms": "Si2–O6", "group": "O", "length_ang": 1.622, "bond_order": 0.88, "charge": -1.01, "hydrogen_bonds_accepted": 3}], "imaginary_modes_counted_as_real_per_cm": ["6i"]}], "barrier": {"at_25_C_kJ_per_mol": {"ωB97M-V": 85.8, "PBE0-D3(BJ)": 83.0, "r²SCAN-D4": 76.7, "LC-ωPBE-D3(BJ)": 95.8, "ωB97M-V in C-PCM": 79.1}, "range_over_the_methods_kJ_per_mol": 19.1, "that_range_as_percent_of_ωB97M-V's_barrier": 22, "by_ωB97M-V_it_runs": "from the separate reactants to saddle 2", "its_parts_by_ωB97M-V_kJ_per_mol": {"energy_in_a_vacuum": -22.3, "the_continuum": 48.6, "zero_point_energy": -2.9, "thermal_enthalpy": -3.5, "minus_T_times_entropy": 65.8}, "the_same_rise_by_the_structures'_B3LYP-D4_kJ_per_mol": 96.3}, "rates": [{"celsius": 25, "barrier_by_ωB97M-V_kJ_per_mol": 85.8, "log10_of_the_rate_per_second_with_1_mol_per_L_of_etchant": {"ωB97M-V": -2.2, "PBE0-D3(BJ)": -1.7, "r²SCAN-D4": -0.6, "LC-ωPBE-D3(BJ)": -4.0, "ωB97M-V in C-PCM": -1.1}, "log10_of_the_dilute_rate_constant_from_the_separate_reactants_by_ωB97M-V_L_per_mol_s": -2.2}, {"celsius": 80, "barrier_by_ωB97M-V_kJ_per_mol": 97.2, "log10_of_the_rate_per_second_with_1_mol_per_L_of_etchant": {"ωB97M-V": -1.5, "PBE0-D3(BJ)": -1.1, "r²SCAN-D4": -0.2, "LC-ωPBE-D3(BJ)": -3.0, "ωB97M-V in C-PCM": -0.5}}], "another_path": {"mechanism": "associative: the centre takes a new group, and the bond breaks afterwards", "points": ["the reactants' complex", "saddle 1", "intermediate 1", {"point": "saddle 3", "what": "Between the two ends of its descents, Si2–H5 breaks.", "unstable_mode_per_cm": "177i", "that_mode_mostly_changes": ["Si2–H5"], "free_energy_at_25_C_kJ_per_mol": {"ωB97M-V": 88.4, "PBE0-D3(BJ)": 85.2, "r²SCAN-D4": 83.9, "LC-ωPBE-D3(BJ)": 97.5, "ωB97M-V in C-PCM": 85.3}, "energy_without_thermal_terms_by_ωB97M-V_kJ_per_mol": 17.6, "centre": "Si2", "centre's_charge": 0.49, "centre's_neighbours": [{"atoms": "Si2–H5", "group": "H, which leaves", "length_ang": 2.193, "bond_order": 0.19, "charge": -0.43}, {"atoms": "Si2–Si1", "group": "SiH₃", "length_ang": 2.341, "bond_order": 0.95, "charge": 0.34, "angle_from_the_leaving_atom": 76}, {"atoms": "Si2–Si3", "group": "SiH₃", "length_ang": 2.336, "bond_order": 0.96, "charge": 0.36, "angle_from_the_leaving_atom": 73}, {"atoms": "Si2–Si4", "group": "SiH₃", "length_ang": 2.382, "bond_order": 0.86, "charge": 0.29, "angle_from_the_leaving_atom": 180}, {"atoms": "Si2–O7", "group": "OH", "length_ang": 1.694, "bond_order": 0.7, "charge": -0.88, "hydrogen_bonds_accepted": 1, "angle_from_the_leaving_atom": 83}]}, {"point": "intermediate 2", "what": "an intermediate with the bond broken and a new group on the centre", "molecules": "Si₄H₁₀O + H⁻ + 6 H₂O", "free_energy_at_25_C_kJ_per_mol": {"ωB97M-V": 69.8, "PBE0-D3(BJ)": 63.7, "r²SCAN-D4": 60.5, "LC-ωPBE-D3(BJ)": 74.7, "ωB97M-V in C-PCM": 73.6}, "energy_without_thermal_terms_by_ωB97M-V_kJ_per_mol": 12.7, "centre": "Si2", "centre's_charge": 0.49, "centre's_neighbours": [{"atoms": "Si2–H5", "group": "H, which leaves", "length_ang": 3.463, "bond_order": 0, "charge": -0.44}, {"atoms": "Si2–Si1", "group": "SiH₃", "length_ang": 2.349, "bond_order": 0.97, "charge": 0.38, "angle_from_the_leaving_atom": 142}, {"atoms": "Si2–Si3", "group": "SiH₃", "length_ang": 2.355, "bond_order": 0.95, "charge": 0.35, "angle_from_the_leaving_atom": 88}, {"atoms": "Si2–Si4", "group": "SiH₃", "length_ang": 2.354, "bond_order": 0.95, "charge": 0.36, "angle_from_the_leaving_atom": 96}, {"atoms": "Si2–O6", "group": "OH", "length_ang": 1.669, "bond_order": 0.75, "charge": -0.88, "hydrogen_bonds_accepted": 2, "angle_from_the_leaving_atom": 36}]}, {"point": "saddle 4", "what": "Between the two ends of its descents, H22 moves from O6 to H5.", "unstable_mode_per_cm": "959i", "that_mode_mostly_changes": ["H5–H22", "O6–H22"], "free_energy_at_25_C_kJ_per_mol": {"ωB97M-V": 67.0, "PBE0-D3(BJ)": 59.8, "r²SCAN-D4": 53.7, "LC-ωPBE-D3(BJ)": 71.9, "ωB97M-V in C-PCM": 71.4}, "energy_without_thermal_terms_by_ωB97M-V_kJ_per_mol": 16.3, "note": "By ωB97M-V, with the thermal terms, it lies under a neighbouring minimum, and so is no barrier from that side.", "centre": "Si2", "centre's_charge": 0.51, "centre's_neighbours": [{"atoms": "Si2–H5", "group": "H, which leaves", "length_ang": 3.395, "bond_order": 0, "charge": -0.38}, {"atoms": "Si2–Si1", "group": "SiH₃", "length_ang": 2.351, "bond_order": 0.97, "charge": 0.37, "angle_from_the_leaving_atom": 143}, {"atoms": "Si2–Si3", "group": "SiH₃", "length_ang": 2.357, "bond_order": 0.95, "charge": 0.34, "angle_from_the_leaving_atom": 90}, {"atoms": "Si2–Si4", "group": "SiH₃", "length_ang": 2.355, "bond_order": 0.95, "charge": 0.35, "angle_from_the_leaving_atom": 96}, {"atoms": "Si2–O6", "group": "OH", "length_ang": 1.655, "bond_order": 0.79, "charge": -0.91, "hydrogen_bonds_accepted": 2, "angle_from_the_leaving_atom": 35}], "other_changing_bonds": [{"atoms": "H5–H22", "length_ang": 1.091, "bond_order": 0.39}, {"atoms": "O6–H22", "length_ang": 1.154, "bond_order": 0.47}]}, "the products' complex"], "barrier_at_25_C_kJ_per_mol": {"ωB97M-V": 88.4, "PBE0-D3(BJ)": 85.2, "r²SCAN-D4": 83.9, "LC-ωPBE-D3(BJ)": 97.5, "ωB97M-V in C-PCM": 85.3}}, "net_reaction": {"about": "That bond's reaction with the neutral reagent, between separate molecules in the continuum with no explicit water, each at 1 mol/L but for water, which is pure. Against eight measured equilibria, ωB97M-V's net reactions are 28 kJ/mol (109%) too favourable for the four in which HF replaces a borate's OH, and 6 (47%) off on average for the rest.", "smiles": "O + [SiH3][SiH]([SiH3])[SiH3] >> O[Si]([SiH3])([SiH3])[SiH3] + [H][H]", "free_energy_at_25_C_kJ_per_mol": {"ωB97M-V": -34.3, "PBE0-D3(BJ)": -27.4, "r²SCAN-D4": -38.5, "LC-ωPBE-D3(BJ)": -30.3, "CCSD(T)": -31.4, "ωB97M-V in C-PCM": -41.6}, "energy_without_thermal_terms_by_ωB97M-V_kJ_per_mol": -20.8}, "starts_in_the_search": 8340, "series": ["Si–H, with H or SiH₃ on the centre, in which what changes is the number of SiH₃ groups on the centre", "Si–H, with OH or SiH₃ on the centre, in which what changes is the number of SiH₃ groups on the centre", "Si–H, with F or SiH₃ on the centre, in which what changes is the number of SiH₃ groups on the centre", "Si–H, with SiH₃ or GeH₃ on the centre, in which what changes is the number of GeH₃ groups on the centre", "M–H with three M′H₃ groups, in which what changes is the elements M and M′", "Si–H, with SiH₃ or OSiH₃ on the centre, in which what changes is the number of OSiH₃ groups on the centre", "Si(SiH₃)₃–H with each etchant"], "structures_ang": {"the separate cluster": ["Si -0.854 -2.035 -0.219", "Si -0.554 0.232 0.304", "Si -0.176 1.452 -1.663", "Si 1.281 0.477 1.745", "H 0.366 -2.557 -0.890", "H -1.093 -2.835 1.012", "H -2.010 -2.222 -1.136", "H -1.780 0.748 0.977", "H 1.048 0.942 -2.337", "H 0.017 2.896 -1.365", "H -1.322 1.314 -2.602", "H 1.491 1.907 2.096", "H 1.077 -0.292 3.001", "H 2.510 -0.028 1.078"], "the reactants' complex": ["Si 2.655 -2.115 -0.889", "Si 1.527 -0.062 -1.026", "Si 0.684 0.201 -3.198", "Si 3.023 1.678 -0.546", "H 0.425 -0.049 -0.037", "O 0.053 2.197 1.928", "O -0.465 -2.294 1.772", "O -1.367 -2.298 -0.785", "O -1.087 0.013 2.743", "O -1.143 2.584 -0.561", "O -2.604 0.205 -0.890", "O -3.444 0.336 1.733", "H 3.007 -2.428 0.522", "H 1.823 -3.227 -1.418", "H 3.913 -2.058 -1.681", "H 1.801 0.070 -4.172", "H -0.327 -0.843 -3.508", "H 0.058 1.535 -3.387", "H 4.153 1.646 -1.513", "H 3.582 1.536 0.825", "H 2.360 3.004 -0.648", "H -0.209 2.896 2.544", "H -0.679 -1.377 2.181", "H 0.495 -2.391 1.848", "H -1.014 -2.326 0.145", "H -2.038 -2.996 -0.818", "H -1.113 -0.033 3.710", "H -0.385 1.346 2.288", "H -1.598 1.729 -0.730", "H -0.711 2.461 0.316", "H -2.142 -0.665 -0.908", "H -2.971 0.259 0.026", "H -2.528 0.229 2.181", "H -3.731 1.235 1.952"], "saddle 1": ["Si -3.431 -0.372 1.686", "Si -1.144 -0.835 1.777", "Si -0.133 -1.823 -0.083", "Si 0.155 0.308 3.347", "H -1.189 -2.149 2.587", "O 3.243 -0.027 0.773", "O 1.969 1.336 -2.641", "O -0.436 0.488 -3.744", "O -1.099 1.101 0.499", "O 3.494 -0.882 -1.815", "O -2.242 0.936 -1.796", "O 1.393 1.793 0.082", "H -4.251 -1.284 2.539", "H -3.952 -0.510 0.297", "H -3.737 1.017 2.131", "H 0.349 -0.914 -1.150", "H -1.099 -2.770 -0.714", "H 1.028 -2.648 0.361", "H 1.538 -0.251 3.377", "H -0.407 0.104 4.715", "H 0.275 1.775 3.138", "H 2.893 -0.638 1.438", "H 2.491 0.526 -2.442", "H 1.130 1.011 -3.044", "H -0.386 -0.469 -3.886", "H -1.115 0.605 -3.024", "H -1.482 1.840 0.995", "H 0.430 1.519 0.242", "H 2.984 -1.696 -1.940", "H 3.416 -0.679 -0.848", "H -1.804 0.998 -0.867", "H -2.922 0.252 -1.710", "H 2.512 0.633 0.607", "H 1.530 1.706 -0.889"], "intermediate 1": ["Si 1.214 -0.501 -2.914", "Si -0.535 0.402 -1.669", "Si -1.860 0.240 -4.138", "Si -2.204 -1.124 -1.096", "H -0.941 1.823 -1.872", "O 0.327 0.618 -0.137", "O -0.879 1.849 2.033", "O 1.239 -1.695 0.915", "O 1.696 1.665 3.153", "O 0.928 -1.020 3.507", "O -1.778 -0.525 3.223", "O 2.774 1.521 0.560", "H 2.470 -0.782 -2.147", "H 1.615 0.395 -4.035", "H 0.787 -1.797 -3.512", "H -3.169 1.007 -4.078", "H -1.179 0.971 -5.281", "H -2.314 -1.016 -4.860", "H -2.006 -2.394 -1.851", "H -3.576 -0.632 -1.410", "H -2.237 -1.510 0.353", "H -0.181 1.067 0.584", "H -1.303 1.066 2.454", "H -0.005 1.909 2.484", "H 2.161 -1.771 0.627", "H 0.914 -0.843 0.514", "H 1.532 0.721 3.370", "H 2.160 1.642 2.285", "H 1.305 -1.672 4.116", "H 1.120 -1.354 2.590", "H -0.844 -0.798 3.391", "H -2.067 -1.081 2.483", "H 1.902 1.227 0.184", "H 2.936 2.393 0.172"], "saddle 2": ["Si -1.841 -1.403 -1.063", "Si 0.123 -0.377 -1.819", "Si 1.526 -1.978 -2.793", "Si -0.479 1.201 -3.480", "H 0.601 -2.109 -0.240", "O -0.226 2.807 0.401", "O 0.905 0.639 -0.736", "O 2.354 0.067 1.476", "O -2.483 1.607 1.572", "O 0.623 -1.941 2.014", "O 0.903 2.046 2.863", "O -0.893 -0.075 3.192", "H -3.070 -0.833 -1.704", "H -1.824 -2.851 -1.407", "H -2.037 -1.257 0.401", "H 2.845 -2.019 -2.105", "H 1.819 -1.696 -4.235", "H 0.914 -3.333 -2.742", "H -1.373 2.279 -2.963", "H 0.697 1.881 -4.098", "H -1.218 0.525 -4.587", "H 0.816 -2.820 2.375", "H 0.192 2.070 -0.115", "H 1.437 0.289 0.030", "H 1.850 -0.724 1.793", "H 1.976 0.810 1.999", "H -1.995 0.967 2.132", "H -1.772 2.099 1.110", "H -0.136 3.605 -0.140", "H 0.591 -2.066 0.871", "H 0.533 2.461 2.055", "H 0.244 1.353 3.095", "H -0.381 -0.838 2.799", "H -1.223 -0.386 4.048"], "the products' complex": ["Si -0.458 -1.486 2.777", "Si -0.057 -1.636 0.454", "Si -2.016 -2.560 -0.484", "Si 1.651 -3.235 0.157", "H -1.189 -0.157 -3.588", "O 0.318 -0.194 -0.189", "O -0.249 3.656 -1.708", "O -1.571 1.595 -0.342", "O 2.045 0.250 -2.107", "O -1.134 2.600 2.165", "O 2.326 2.787 -0.959", "O 1.447 1.629 1.423", "H -1.494 -0.457 3.082", "H 0.766 -1.113 3.540", "H -0.944 -2.785 3.325", "H -1.842 -2.910 -1.922", "H -3.161 -1.607 -0.400", "H -2.417 -3.805 0.231", "H 1.282 -4.530 0.796", "H 1.912 -3.506 -1.286", "H 2.937 -2.787 0.762", "H -0.893 -0.039 -2.897", "H 0.677 3.411 -1.481", "H -0.785 2.951 -1.282", "H -0.873 0.862 -0.320", "H -2.391 1.178 -0.644", "H 1.364 0.025 -1.399", "H 1.547 0.251 -2.938", "H -1.471 1.967 2.818", "H -1.424 2.237 1.292", "H 2.310 1.940 -1.463", "H 2.069 2.502 -0.049", "H 1.069 0.905 0.850", "H 0.646 2.062 1.787"], "saddle 3": ["Si -1.853 -0.596 -1.931", "Si 0.251 0.427 -1.840", "Si 1.863 -0.915 -2.868", "Si 0.024 2.374 -3.193", "H 0.479 -1.363 -0.594", "O -1.377 1.869 1.348", "O 0.702 1.224 -0.415", "O -0.970 -2.676 0.937", "O 1.985 -0.691 1.198", "O -1.762 -0.644 2.549", "O 0.401 2.474 3.465", "O 0.783 -0.319 3.683", "H -1.733 -2.021 -2.344", "H -2.531 -0.550 -0.608", "H -2.780 0.065 -2.902", "H 2.360 -0.391 -4.179", "H 1.318 -2.276 -3.122", "H 3.061 -1.045 -1.992", "H 1.290 3.152 -3.355", "H -0.413 2.000 -4.573", "H -0.995 3.346 -2.689", "H -2.589 -0.872 2.999", "H -0.682 1.689 0.677", "H 1.193 0.675 0.235", "H -0.364 -2.177 0.301", "H -0.374 -3.261 1.430", "H 2.906 -0.886 0.965", "H 1.420 -1.140 0.487", "H -1.588 0.984 1.721", "H -1.544 -1.421 1.967", "H 0.634 1.534 3.637", "H -0.246 2.399 2.729", "H 1.283 -0.497 2.855", "H -0.151 -0.473 3.422"], "intermediate 2": ["Si 3.173 -1.529 -0.918", "Si 1.216 -0.299 -1.332", "Si -0.326 -1.685 -2.451", "Si 1.749 1.544 -2.696", "H -1.461 1.205 0.271", "O 0.634 0.175 0.159", "O 2.049 0.803 2.487", "O -1.645 1.967 2.665", "O -2.762 -0.962 0.591", "O -2.440 1.942 -1.945", "O -0.245 -0.077 3.943", "O -0.413 -1.889 1.797", "H 2.885 -2.706 -0.056", "H 4.193 -0.689 -0.234", "H 3.749 -2.013 -2.202", "H -0.703 -2.851 -1.609", "H 0.290 -2.192 -3.708", "H -1.570 -0.952 -2.811", "H 2.728 2.435 -2.015", "H 2.359 1.061 -3.965", "H 0.546 2.350 -3.034", "H -0.298 0.661 0.196", "H 1.633 0.628 1.615", "H 1.350 0.527 3.117", "H -1.588 1.681 1.708", "H -2.596 2.009 2.850", "H -3.511 -0.754 1.171", "H -2.304 -0.087 0.451", "H -2.302 1.187 -2.537", "H -2.045 1.644 -1.080", "H -0.344 -0.803 3.285", "H -0.795 0.650 3.566", "H -1.322 -1.721 1.463", "H 0.117 -1.264 1.257"], "saddle 4": ["Si 3.170 -1.525 -0.904", "Si 1.206 -0.294 -1.300", "Si -0.302 -1.689 -2.455", "Si 1.757 1.527 -2.689", "H -1.396 1.212 0.277", "O 0.597 0.186 0.162", "O 2.033 0.829 2.432", "O -1.635 1.956 2.716", "O -2.807 -0.944 0.598", "O -2.433 1.918 -1.961", "O -0.215 -0.112 3.950", "O -0.411 -1.858 1.765", "H 2.894 -2.707 -0.042", "H 4.197 -0.691 -0.223", "H 3.745 -2.011 -2.188", "H -0.669 -2.880 -1.641", "H 0.320 -2.168 -3.721", "H -1.560 -0.975 -2.808", "H 2.744 2.423 -2.025", "H 2.364 1.030 -3.954", "H 0.564 2.343 -3.040", "H -0.422 0.727 0.202", "H 1.589 0.640 1.573", "H 1.365 0.534 3.087", "H -1.554 1.688 1.764", "H -2.590 1.975 2.883", "H -3.543 -0.712 1.184", "H -2.328 -0.091 0.452", "H -2.315 1.149 -2.539", "H -2.018 1.640 -1.107", "H -0.319 -0.818 3.271", "H -0.770 0.623 3.600", "H -1.335 -1.722 1.463", "H 0.077 -1.203 1.215"]}, "run_times": ["search by a learned potential (OrbMol-v2) plus a model of solvation (34 atoms): 1,186 s on 32 vCPUs (AMD EPYC).", "convergence of saddles, with the descents to their ends, by B3LYP-D4 in C-PCM water, in PySCF, 4 runs (34 atoms): 934 to 1,407 s each on 16 vCPUs (AMD EPYC, Intel Xeon).", "relaxation of the lowest candidates by B3LYP-D4 in C-PCM water, in PySCF, 4 runs (34 atoms): 632 to 707 s each on 16 vCPUs (AMD EPYC).", "vibrations by B3LYP-D4 in C-PCM water, in PySCF, 8 runs (34 atoms): 881 to 2,871 s each on 32 vCPUs (AMD EPYC, Intel Xeon).", "search by a learned potential (OrbMol-v2) plus a model of solvation, 3 runs (14 to 20 atoms): 21 to 803 s each on 16 vCPUs (AMD EPYC).", "relaxation of the lowest candidates by B3LYP-D4 in C-PCM water, in PySCF, 5 runs (2 to 20 atoms): 12 to 267 s each on 4 vCPUs (AMD EPYC).", "vibrations by B3LYP-D4 in C-PCM water, in PySCF, 3 runs (14 to 20 atoms): 98 to 323 s each on 16 vCPUs (AMD EPYC).", "search by a learned potential (OrbMol-v2) plus a model of solvation, 2 runs (2 to 3 atoms): 10 to 13 s each on 4 vCPUs (AMD EPYC).", "vibrations by B3LYP-D4 in C-PCM water, in PySCF, 2 runs (2 to 3 atoms): 4 to 7 s each on 4 vCPUs (AMD EPYC).", "def2-TZVPD single points in PySCF, in four functionals in SMD water, and in ωB97M-V also in C-PCM and a vacuum, 8 runs (34 atoms): 682 to 943 s each on 8 vCPUs (AMD EPYC, Intel Xeon).", "def2-TZVPD single points in PySCF, in four functionals in SMD water, and in ωB97M-V also in C-PCM and a vacuum, 5 runs (2 to 20 atoms): 5 to 290 s each on 4 vCPUs (AMD EPYC)."]}